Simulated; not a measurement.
{"formula": "ScSe3", "space_group": "Cmcm", "property": "optical response and colour of a metal", "method": {"name": "r²SCAN+rVV10", "program": "dft", "known_error": "In our tests on 21 metals, its reflectance near 633 nm missed the measured one by 4 percentage points in the median, but by 19 to 28 in copper, TiN and AuAl₂, and in an earlier test by 38 in VN."}, "notes": ["The spectrum is that of independent particles, without local fields or spin–orbit coupling. The free electrons' damping isn't calculated, but taken as 0.1 eV. The transitions between bands are smeared by 0.1 eV, and their lifetimes, which would smooth peaks and dips, are left out.", "Local fields would change ε most for light polarised perpendicular to its layers.", "The lowest plasmon is taken as the first energy at which ε₁ rises through zero with an ε₂ under 2, or under 5 if that zero is sharp. The strongest peak of energy loss can lie far higher. Over 8 eV ε₁ often grazes zero, so the plasmon can be many eV wide, and another zero could have counted. Its energy hasn't been tested against measurement."], "structure": {"cell": {"a": 3.785, "b": 23.4, "c": 3.805}, "sites": [["Sc", "4c", 0, 0.1722, 0.25], ["Se", "4c", 0, 0.2931, 0.25], ["Se", "4c", 0, 0.5753, 0.25], ["Se", "4c", 0, 0.9247, 0.25]], "relaxed_in": "r²SCAN+rVV10", "starting_structure": "a calculated one from the Alexandria database"}, "values": {"unscreened_plasma_energy_of_free_electrons_eV": 6.92, "least_unscreened_plasma_energy_over_polarisations_eV": 0.48, "polarisation_of_plasmon_and_onset": "along a", "lowest_plasmon_eV": 19.48, "interband_onset_eV": null, "reflectance_percent": {"450 nm": 47, "550 nm": 42, "633 nm": 67, "650 nm": 68}, "permittivity_at_633_nm": {"ε1": -4.9, "ε2": 3.0}, "dip_in_reflectance": {"wavelength_nm": 530, "reflectance_percent": 35}, "interband_ε2": {"0.5 eV": 18, "0.75 eV": 28, "1 eV": 17, "1.25 eV": 7.0, "1.5 eV": 4.1, "2 eV": 2.4, "3 eV": 7.2, "5 eV": 7.8}, "plasmonic_quality_−ε1/ε2_at_633_nm": 1.6, "colour_CIELAB": {"L*": 76, "a*": 20, "b*": 3, "C*": 20}, "sunlight_absorbed_by_an_opaque_piece_percent": 39, "daylight_through_a_10_nm_film_percent": 49, "width_of_hyperbolic_range_eV": 1.92, "absorption_of_a_small_sphere_in_water_um2_per_um3": {"400 to 700 nm": 18, "700 to 1350 nm": 1.2}, "mean_interband_ε2_from_800_to_2500_nm": 16}, "ground_state": {"method": "r²SCAN+rVV10", "program": "dft", "energy_above_hull_meV_per_atom": 84, "magnetic_order": "none"}, "notes_on_the_results": {"notes": ["A reflectance is a flat surface's at normal incidence, and the colour is that of its mirror reflection in daylight. They and ε are means over polarisations. The film is free-standing, and the sunlight is AM1.5G. The sphere is far smaller than the wavelength, and a value for a range is a mean over photon energy. The dip is the lowest clear local minimum from 390 to 750 nm, and its place is only rough.", "The crystal is so anisotropic that the film is calculated from the whole tensor of ε, and not from its mean. The film's value is the daylight that passes through flat grains which are much wider than the wavelength, averaged over all their orientations, for unpolarised light that falls face on. A single crystal 10 nm thick would pass 40 to 58%, depending on its orientation. A film whose grains are far smaller than its thickness would pass 49%, by Bruggeman's effective medium. We haven't tested either model of the grains against a measured film, and grains of a size between them can give a value outside both.", "The free electrons' plasma energy is 6.92 eV (8.5 along a, 0.5 along b and 8.5 along c). The plasmon is given for light polarised along a, where the crystal conducts best. That polarisation's ε₁ first rises through zero at 3.95 eV, but with an ε₂ of 8.0 that is too damped to count as a plasmon. The lowest zero that is sharp, or has little loss, is the plasmon at 19.48 eV.", "Up to 8 eV, the mean ε₂ of the transitions between bands has local peaks of 29 at 0.8 eV, 9.2 at 2.6 eV and 11 at 4.4 eV. For light polarised along a, the ε₂ of the transitions between bands is already over 1 at 0.3 eV, the lowest energy that is looked at, so no onset is given. A clear window, in which it stays under 1 just above the plasmon, is looked for only where the plasmon lies under 5 eV.", "At 633 nm, by axis, ε is −13 + 3.9i along a, 11 + 1.3i along b and −13 + 3.8i along c. Depending on the polarisation, it reflects 86% along a, 29% along b and 86% along c, a contrast of 58 points by the unrounded values.", "Between 0.5 and 5 eV, a small sphere of it in water absorbs with its most prominent peak at 2.22 eV, where its cross-section for each volume is 39 μm² per μm³ and ε is −4.1 + 4.1i for the polarisation that absorbs most. By 5 eV that cross-section has risen further, to 65. The sphere's plasmon needs ε₁ near −3.5 and a small ε₂.", "From 0.3 eV, the lowest energy that is looked at, to 2.22 eV the crystal is hyperbolic: ε₁ is negative for one polarisation and positive for another, and in both larger in size than ε₂. The loss matters least at 1.56 eV, where ε is −29 + 7.0i along a, 9.4 + 1.1i along b and −28 + 6.8i along c. Its upper end is set by the negative ε₁, and just beyond it ε is −4.0 + 4.2i along a."]}, "run_times": {"this_property": ["r²SCAN+rVV10 single point with independent-particle optics (8 atoms, 480 k-points, 59 empty bands): 20 min on 4 vCPUs (AMD EPYC)."]}}